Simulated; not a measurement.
{"formula": "Sc3RhGa2", "space_group": "P4/mmm", "property": "Bader charges", "method": {"name": "r²SCAN, with Bader's analysis of the density", "program": "our DFT code", "known_error": "In our tests on over 100 crystals, our DFT code's and VASP's mean charges of an element differed by 0.01 e in the median, and by about 0.3 e at most, in perchlorates, where our DFT code's match a calculation with all the electrons."}, "notes": ["Sites are numbered by element in the order of the structure's list, and are given only where an element's atoms differ by 0.05 e or more.", "A Bader charge is not an oxidation state: in a salt it's usually smaller, and in an alloy it also counts how the atoms share the space.", "Our own script averages the atoms' charges, and gives any maximum of the density on a bond between two like atoms of a non-metal or metalloid to those atoms.", "Electrons between the atoms, as in an electride, count as an atom's unless the density has a maximum there."], "structure": {"cell": {"a": 3.31, "c": 9.831}, "sites": [["Sc", "1a", 0, 0, 0], ["Sc", "2g", 0, 0, 0.3436], ["Rh", "1d", 0.5, 0.5, 0.5], ["Ga", "2h", 0.5, 0.5, 0.1729]], "relaxed_in": "r²SCAN", "starting_structure": "a calculated one from the Alexandria database"}, "values": {"mean_charges_e": {"Sc": 1.47, "Rh": -1.77, "Ga": -1.31}, "charges_of_unlike_sites_e": {"Sc1": 1.38, "Sc2": 1.51}, "mean_basin_volumes_Å3": {"Sc": 11.4, "Rh": 24.8, "Ga": 24.4}}, "ground_state": {"method": "r²SCAN", "program": "our DFT code", "energy_above_hull_meV_per_atom": 27, "magnetic_order": "none"}, "run_times": {"this_property": ["Our DFT code, r²SCAN single point with Bader charges (6 atoms, 864 k-points): 18 s on 4 vCPUs (AMD EPYC)."]}}